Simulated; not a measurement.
{"formula": "YbBiBr6", "space_group": "R3", "property": "refractive index and optical absorption", "method": {"name": "r²SCAN+rVV10 by independent particles, moved to HSE06's gap, without excitons, local fields, phonons or spin–orbit coupling", "program": "dft", "known_error": "We have no test on compounds of ytterbium, and in our tests on 54 other crystals with direct gaps over 1.2 eV, it missed the refractive index measured below the gap by 3% on average."}, "notes": ["Spin–orbit coupling, which is left out, splits a partly filled f shell, and may change the gap and this spectrum markedly.", "The onsets share the error of HSE06's gap. We have no test on such magnets, and in our tests on 44 magnetic insulators of 3d metals HSE06 missed the measured gap by 0.7 eV on average.", "The remaining notes are on the crystal's structure and ground state.", "r²SCAN binds trivalent Yb too weakly, by about 0.6 eV for each Yb atom beyond its usual error, and divalent YbCl₂ by 0.4, in our tests against measurement. It also puts Yb's filled 4f levels too high, which narrows the gap of a compound of divalent Yb or closes it.", "Beside the open 4f shell of trivalent Ce, Eu or Yb, the gap in r²SCAN+rVV10 usually opens at the 4f levels, and was 4 to 8 times too narrow in our tests on five oxides.", "r²SCAN+rVV10 can choose the wrong magnetic order, or give one to a crystal that really has none."], "caution": "Some of these results are doubtful; see the notes after them.", "values": {"refractive_index_at_long_wavelengths": 2.08, "electronic_permittivity": 4.31, "refractive_index_at_589_nm": 2.45, "refractive_index_at_589_nm_by_polarisation": {"across c": 2.41, "along c": 2.53}, "birefringence_at_long_wavelengths": 0.021, "birefringence_at_589_nm": 0.134, "abbe_number": null, "onset_of_direct_absorption_at_1_per_μm_eV": 2.23, "onset_above_band_gap_eV": 0.01, "onset_of_direct_absorption_at_10_per_μm_eV": 2.24, "direct_absorption_at_589_nm_per_μm": 0, "efficiency_of_an_ideal_solar_cell_0.5_μm_thick_by_direct_absorption_percent": 16.6}, "structure": {"cell": {"a": 7.085, "c": 18.667}, "sites": [["Yb", "3a", 0, 0, 0], ["Bi", "3a", 0, 0, 0.3325], ["Br", "9b", 0.0091, 0.3481, 0.7513], ["Br", "9b", 0.0126, 0.6668, 0.5822]], "relaxed_in": "r²SCAN+rVV10", "starting_structure": "a guess, made by putting other elements into another crystal's structure, and relaxing or resizing it with learned potentials"}, "ground_state": {"method": "r²SCAN+rVV10", "program": "dft", "energy_above_hull_meV_per_atom": 1, "magnetic_order": "antiferromagnetic"}, "notes_on_the_results": {"notes": ["The shift to HSE06's gap, of 2.02 eV, is probably set by d or f levels. It would then be false for the other transitions, and this spectrum far from the real one.", "Every transition is moved up by 2.02 eV, which makes the least direct gap 2.23 eV, as in HSE06. That is also its band gap, to within 0.02 eV.", "The transition across r²SCAN+rVV10's least direct gap is forbidden or nearly so: its Kane energy 2|p|²/m is under 0.01 eV. No transition at that point up to 3.0 eV higher has a mean Kane energy of 1 eV. But absorption is strong just above that gap, so the transition across the least direct gap doesn't describe the edge.", "Up to 9 eV, the mean ε₂, smoothed by 0.1 eV, has 5 peaks, of which the lowest in energy and the most prominent are 2.8 at 2.3 eV, 2.4 at 2.7 eV, 8.7 at 6.4 eV and 6.8 at 7.0 eV.", "The mean index rises by 0.1982 from 656 to 486 nm, for an Abbe number of 7.3, which doesn't count, since the crystal absorbs at or near those wavelengths.", "Sunlight (AM1.5G) offers 10.4 mA/cm² above the band gap of 2.22 eV, of which a film 500 nm thick on a mirror, with no reflection at its front, absorbs 9.4. With only the radiative loss of a perfect absorber with that gap, a film's efficiency would be 16.6%. That is as uncertain as the absorption near the edge.", "The shift exceeds the gap that it corrects, so the strength of the absorption near the edge is uncertain. Where that absorption is strong, the index is uncertain too, even at long wavelengths. In a magnet one shift for all transitions is crude, and those within an ion's own shell, which colour many such crystals, are missing. Its magnetic order, with its orbitals, has less symmetry than the given structure, and so adds to any difference between polarisations. Domains, or warmth, would average that part out. Local fields would lower the index and the absorption most for light polarised perpendicular to its layers. In our tests on four layered semiconductors, that index less the one within the layers was 0.2 to 0.6 too high, so a large birefringence may be half the real one, and a small one many times too small or of the wrong sign. With Bi, spin–orbit coupling could lower the edge by anything from almost nothing to about 1.2 eV, and no value from this spectrum is corrected for that. If p, d or f levels of Bi form a band edge, spin–orbit coupling mixes them, which can brighten a weak or forbidden transition, though not one that parity forbids. r²SCAN+rVV10 misplaces the f levels of Yb, so the transitions from or to them are unreliable.", "The order of its spins splits polarisations that the given structure makes alike, so the spread of the onsets is unsure, and the birefringence may owe something to that order."]}, "run_times": {"this_property": ["HSE06 single point with band energies (16 atoms, 18 k-points, bands at 10 k-points, spin-polarised): 17 min on 32 vCPUs (AMD EPYC).", "r²SCAN+rVV10 single point with independent-particle optics, 2 runs (16 atoms, 72 k-points, spin-polarised): 19 min (1 k-point for the optics, 32 empty bands) and 28 min (103 empty bands, k·p interpolation between the k-points) on 16 vCPUs (Intel Xeon).", "Together these used 21 vCPU-hours."]}}